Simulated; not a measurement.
{"formula": "Ni2AsS2", "space_group": "P6_3/mmc", "property": "one free layer's structure and bands, and the energy to peel it off the crystal", "method": {"name": "r²SCAN+rVV10", "program": "dft", "known_error": "In our tests its exfoliation energies lay within the wide scatter of measurements for three crystals and 35% under the one measurement for a fourth, and of gapless layers only graphene has been compared, whose work function it put 0.3 eV too low."}, "notes": ["The layer's values leave out spin–orbit coupling.", "The shortest contact between the crystal's layers is S–S.", "The layer was relaxed with about 14 Å of vacuum between its images, keeping its symmetry, and wasn't tested for distortions or unstable vibrations. Its cell is converged to about 0.3% by its stress, with any steps made between relaxations in fixed cells.", "The space group and the ground state are the bulk crystal's, as are the sizes of the errors in the later notes, though their warnings about the method hold for the layer too."], "values": {"exfoliation_energy_meV_per_Å2": 33.0, "exfoliation_energy_meV_per_atom": 70, "layer_band_gap_eV": 0.0, "layer_states_at_fermi_level_per_eV_per_atom": 0.37, "layer_work_function_eV": 6.0, "layer_magnetic_order": "none", "layer_thickness_between_outermost_nuclei_Å": 4.6, "layer_strain_when_freed_percent": -0.3, "layer_spacing_in_the_crystal_Å": 7.13, "shortest_contact_between_layers_Å": 3.25}, "structure": {"free_layer": {"layer_group_in_its_standard_setting": "p-6m2", "cell": {"a": 3.488, "b": 3.488, "gamma": 120.0}, "columns": ["element", "x", "y", "height_Å"], "atoms": [["Ni", 0.6667, 0.3333, -1.289], ["Ni", 0.6667, 0.3333, 1.289], ["As", 0.3333, 0.6667, 0.0], ["S", 0.0, 0.0, -2.299], ["S", 0.0, 0.0, 2.299]], "relaxed_in": "r²SCAN+rVV10"}, "bulk_crystal": {"cell": {"a": 3.5, "c": 14.255}, "sites": [["Ni", "4e", 0, 0, 0.1593], ["As", "2c", "1/3", "2/3", 0.25], ["S", "4f", "1/3", "2/3", 0.5895]], "relaxed_in": "r²SCAN+rVV10", "starting_structure": "a calculated one from the Alexandria database"}}, "ground_state": {"method": "r²SCAN+rVV10", "program": "dft", "energy_above_hull_meV_per_atom": 108, "magnetic_order": "none"}, "run_times": {"this_property": ["r²SCAN+rVV10 single point, 5 runs (10 atoms, 1,280 k-points): 9 to 34 s each on 16 vCPUs (AMD EPYC), summing to 1.8 min.", "r²SCAN+rVV10 single point, 4 runs (5 atoms, 256 k-points, cell with vacuum): from 7 s to 15 s (spin-polarised) on 4 vCPUs (AMD EPYC), summing to 47 s.", "r²SCAN+rVV10 relaxation in a fixed cell, 3 runs (5 atoms, 256 k-points, cell with vacuum): from 13 s (4 steps) to 16 s (3 steps) on 4 vCPUs (AMD EPYC), summing to 45 s.", "r²SCAN+rVV10 single point with band energies (5 atoms, 256 k-points, bands at 135 k-points, cell with vacuum): 20 s on 4 vCPUs (AMD EPYC).", "Together these used 36 vCPU-minutes."]}}